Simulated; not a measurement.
{"formula": "Ni4Zn5Ga", "space_group": "C2/m", "property": "electric field gradients and quadrupole couplings", "method": {"name": "r²SCAN", "program": "our DFT code", "known_error": "In our tests on 74 crystals, 83 quadrupole couplings of various elements lay typically 10% from the measured ones, and within 25% four times in five, though small ones can be far off."}, "notes": ["The gradients are for atoms at rest. Vzz is the tensor's principal value of largest size. A coupling is the size of eQVzz/h, for the isotope's tabulated quadrupole moment Q (Stone, IAEA, INDC(NDS)-0833, 2021). A site's number counts its element's sites in the structure's order."], "caution": "Some of these results are doubtful; see the notes after them.", "structure": {"cell": {"a": 12.948, "b": 3.87, "c": 5.792, "beta": 116.14}, "sites": [["Ni", "4i", 0.1724, 0, 0.9169], ["Ni", "4i", 0.4854, 0, 0.2463], ["Zn", "2a", 0, 0, 0], ["Zn", "4i", 0.3234, 0, 0.3604], ["Zn", "4i", 0.3339, 0, 0.8082], ["Ga", "2c", 0, 0, 0.5]], "relaxed_in": "r²SCAN", "starting_structure": "a calculated one from the Alexandria database"}, "values": {"sites": {"Ni1": {"Vzz_1e21_V_per_m2": 1.39, "asymmetry": 0.22, "isotope": "61Ni", "quadrupole_coupling_size_MHz": 5.44, "highest_NQR_line_MHz": 2.74}, "Ni2": {"Vzz_1e21_V_per_m2": 1.4, "asymmetry": 0.56, "isotope": "61Ni", "quadrupole_coupling_size_MHz": 5.5, "highest_NQR_line_MHz": 2.89}, "Zn1": {"Vzz_1e21_V_per_m2": 7.35, "asymmetry": 0.13, "isotope": "67Zn", "quadrupole_coupling_size_MHz": 21.7, "highest_NQR_line_MHz": 6.48}, "Zn2": {"Vzz_1e21_V_per_m2": -4.51, "asymmetry": 0.08, "isotope": "67Zn", "quadrupole_coupling_size_MHz": 13.3, "highest_NQR_line_MHz": 3.98}, "Zn3": {"Vzz_1e21_V_per_m2": -4.02, "asymmetry": 0.24, "isotope": "67Zn", "quadrupole_coupling_size_MHz": 11.9, "highest_NQR_line_MHz": 3.51}, "Ga": {"Vzz_1e21_V_per_m2": 12.4, "asymmetry": 0.01, "Vzz_axis": "at 75° to its shortest bond (to Ni)", "isotope": "69Ga", "quadrupole_coupling_size_MHz": 51.4, "highest_NQR_line_MHz": 25.7}}}, "ground_state": {"method": "r²SCAN", "program": "our DFT code", "energy_above_hull_meV_per_atom": 59, "magnetic_order": "none"}, "notes_on_the_results": {"notes": ["By Löwdin's projections, Ga's p orbital along the axis of Vzz holds 0.89 electrons, and the two across it 1.05 each on average. These counts move charge from anions to cations, so they compare only between sites with like neighbours, and to about 0.03 electron. In our tests an imbalance of under 0.2 electron followed the gradient poorly.", "The gradient at Ni1 and Ni2 is less sure than the known error says. In our repeats of gradients over 0.3 × 10²¹ V/m² that passed our other checks, our DFT code's and VASP's sizes differed by over a quarter at 17 of 48 sites of Ni and 12 of 44 of Ir, against 4% of all others.", "At Ni1, Ni2, Zn1, Zn2 and Zn3, a coarser mesh of k-points may change the gradient by up to a quarter, or by 0.04 × 10²¹ V/m² where it is small."]}, "run_times": {"this_property": ["Our DFT code, r²SCAN single point with electric field gradients, 2 runs (10 atoms): 33 s (1,536 k-points) and 55 s (3,000 k-points) on 16 vCPUs.", "Our DFT code, r²SCAN single point (10 atoms, 648 k-points): 22 s on 16 vCPUs (AMD EPYC).", "Together these used 29 vCPU-minutes."]}}